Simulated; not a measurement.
{"series": "A free film of anatase (I4₁/amd) TiO2 with (110) faces, at its crystal's own lattice, bare", "what_changes": "the thickness", "about": "These values are gathered from the members' own records, and the series may have further members that aren't given here. A pair of members is compared in the methods that have both. The methods disagree on it if two put it in opposite orders, each by more than any stated margin, and it's otherwise too close to tell if one is within that margin. Signs are counted likewise. A percentage is null where the mean size is within the margin. Agreement between methods doesn't show that they're right.", "quantities": [{"quantity": "the mean surface energy of its two faces, in J/m²", "methods_and_checks": ["Single points, in VASP unless another code is named, on r²SCAN+rVV10 structures that the learned potential PET-MAD searched, at 0 K with static nuclei. One-shot HSE06 is HSE06's energy and levels on r²SCAN+rVV10's orbitals, without self-consistency. r²SCAN+rVV10's bare surface energies, as means over Wulff shapes, against 17 measured on oxides, nearly all by calorimetry on powders: 28% off on average (our mark is 25%), and 7 are too large in size; the changes between them are 79% off (mark 50%), and 37 of 49 go the right way. This missed our marks. The measurements disagree too: monoclinic ZrO2 has 3.45 J/m² by its heat of solution (Radha et al., 2009), and 1.93 by that of adsorbing water (Drazin and Castro, 2015). r²SCAN+rVV10's shifts of the outer atoms, against 18 from diffraction on TiO2, Al2O3, MgO and ZnO: 64% off on average (our mark is 40%), and 12 are too large in size; 16 of 18 have the right sign. This missed our marks. A search with twice the effort, from another seed, found a lower form, by over 0.02 J/m², in 0 of 40 bare films that keep their phase. The largest gain was 0.00 J/m², or 0% of their mean surface energy. The records give the forms so found, but a film with no such start may have missed as much."], "members": [{"member": "4 layers", "r²SCAN+rVV10": 1.352, "r²SCAN": 1.173, "PBEsol": 1.043, "LDA": 1.263, "one-shot HSE06": 1.047, "HSE06": 1.058}, {"member": "6 layers", "r²SCAN+rVV10": 1.46, "r²SCAN": 1.274, "PBEsol": 1.142, "LDA": 1.37, "one-shot HSE06": 1.159, "HSE06": 1.171}, {"member": "8 layers", "r²SCAN+rVV10": 1.498, "r²SCAN": 1.309, "PBEsol": 1.176, "LDA": 1.407, "one-shot HSE06": 1.196, "HSE06": 1.208}, {"member": "10 layers", "r²SCAN+rVV10": 1.511, "r²SCAN": 1.321, "PBEsol": 1.188, "LDA": 1.419, "one-shot HSE06": 1.21, "HSE06": 1.222}, {"member": "12 layers", "r²SCAN+rVV10": 1.517, "r²SCAN": 1.327, "PBEsol": 1.193, "LDA": 1.422, "one-shot HSE06": 1.216, "HSE06": 1.229}, {"member": "13 layers", "r²SCAN+rVV10": 1.525, "r²SCAN": 1.336, "PBEsol": 1.203, "LDA": 1.432, "one-shot HSE06": 1.229, "HSE06": 1.241}, {"member": "18 layers", "r²SCAN+rVV10": 1.521, "r²SCAN": 1.331, "PBEsol": 1.196, "LDA": 1.426, "one-shot HSE06": 1.221, "HSE06": 1.232}], "agreement": {"margin": 0.02, "all methods": {"on_each_member's_sign": {"agree": 7, "disagree": 0}, "on_each_pair's_order": {"agree": 12, "disagree": 0, "too_close_to_tell": 9}}, "r²SCAN against r²SCAN+rVV10": {"on_each_member's_sign": {"agree": 7, "disagree": 0}, "on_each_pair's_order": {"agree": 13, "disagree": 0, "too_close_to_tell": 8}, "mean_difference": -0.188, "mean_absolute_difference_as_percent_of_the_mean_size": 12.6, "mean_absolute_difference_in_changes_between_members_as_percent_of_their_mean_size": 6.4}, "PBEsol against r²SCAN+rVV10": {"on_each_member's_sign": {"agree": 7, "disagree": 0}, "on_each_pair's_order": {"agree": 12, "disagree": 0, "too_close_to_tell": 9}, "mean_difference": -0.32, "mean_absolute_difference_as_percent_of_the_mean_size": 21.6, "mean_absolute_difference_in_changes_between_members_as_percent_of_their_mean_size": 9.2}, "LDA against r²SCAN+rVV10": {"on_each_member's_sign": {"agree": 7, "disagree": 0}, "on_each_pair's_order": {"agree": 12, "disagree": 0, "too_close_to_tell": 9}, "mean_difference": -0.0921, "mean_absolute_difference_as_percent_of_the_mean_size": 6.2, "mean_absolute_difference_in_changes_between_members_as_percent_of_their_mean_size": 4.5}, "one-shot HSE06 against r²SCAN+rVV10": {"on_each_member's_sign": {"agree": 7, "disagree": 0}, "on_each_pair's_order": {"agree": 13, "disagree": 0, "too_close_to_tell": 8}, "mean_difference": -0.301, "mean_absolute_difference_as_percent_of_the_mean_size": 20.3, "mean_absolute_difference_in_changes_between_members_as_percent_of_their_mean_size": 4.7}, "HSE06 against r²SCAN+rVV10": {"on_each_member's_sign": {"agree": 7, "disagree": 0}, "on_each_pair's_order": {"agree": 13, "disagree": 0, "too_close_to_tell": 8}, "mean_difference": -0.289, "mean_absolute_difference_as_percent_of_the_mean_size": 19.5, "mean_absolute_difference_in_changes_between_members_as_percent_of_their_mean_size": 5.2}}}, {"quantity": "the film's energy over the compound's usual crystal, in meV per cation", "methods_and_checks": ["Single points, in VASP unless another code is named, on r²SCAN+rVV10 structures that the learned potential PET-MAD searched, at 0 K with static nuclei. One-shot HSE06 is HSE06's energy and levels on r²SCAN+rVV10's orbitals, without self-consistency. r²SCAN+rVV10's bare surface energies, as means over Wulff shapes, against 17 measured on oxides, nearly all by calorimetry on powders: 28% off on average (our mark is 25%), and 7 are too large in size; the changes between them are 79% off (mark 50%), and 37 of 49 go the right way. This missed our marks. The measurements disagree too: monoclinic ZrO2 has 3.45 J/m² by its heat of solution (Radha et al., 2009), and 1.93 by that of adsorbing water (Drazin and Castro, 2015). r²SCAN+rVV10's shifts of the outer atoms, against 18 from diffraction on TiO2, Al2O3, MgO and ZnO: 64% off on average (our mark is 40%), and 12 are too large in size; 16 of 18 have the right sign. This missed our marks. A search with twice the effort, from another seed, found a lower form, by over 0.02 J/m², in 0 of 40 bare films that keep their phase. The largest gain was 0.00 J/m², or 0% of their mean surface energy. The records give the forms so found, but a film with no such start may have missed as much."], "members": [{"member": "4 layers", "r²SCAN+rVV10": 1068.9, "r²SCAN": 888.9, "PBEsol": 764.2, "LDA": 966.6, "one-shot HSE06": 740.6, "HSE06": 748.3}, {"member": "6 layers", "r²SCAN+rVV10": 768.3, "r²SCAN": 631.7, "PBEsol": 540.9, "LDA": 689.3, "one-shot HSE06": 522.9, "HSE06": 528.1}, {"member": "8 layers", "r²SCAN+rVV10": 590.3, "r²SCAN": 476.9, "PBEsol": 403.3, "LDA": 522.5, "one-shot HSE06": 384.0, "HSE06": 387.6}, {"member": "10 layers", "r²SCAN+rVV10": 475.6, "r²SCAN": 377.0, "PBEsol": 313.7, "LDA": 414.7, "one-shot HSE06": 293.7, "HSE06": 296.3}, {"member": "12 layers", "r²SCAN+rVV10": 397.1, "r²SCAN": 308.7, "PBEsol": 252.2, "LDA": 340.3, "one-shot HSE06": 231.4, "HSE06": 233.5}, {"member": "13 layers", "r²SCAN+rVV10": 368.2, "r²SCAN": 283.9, "PBEsol": 230.3, "LDA": 313.9, "one-shot HSE06": 209.7, "HSE06": 211.4}, {"member": "18 layers", "r²SCAN+rVV10": 264.0, "r²SCAN": 192.3, "PBEsol": 147.6, "LDA": 215.6, "one-shot HSE06": 124.9, "HSE06": 125.7}], "agreement": {"margin": 3.0, "all methods": {"on_each_member's_sign": {"agree": 7, "disagree": 0}, "on_each_pair's_order": {"agree": 21, "disagree": 0}}, "r²SCAN against r²SCAN+rVV10": {"on_each_member's_sign": {"agree": 7, "disagree": 0}, "on_each_pair's_order": {"agree": 21, "disagree": 0}, "mean_difference": -110.0, "mean_absolute_difference_as_percent_of_the_mean_size": 19.7, "mean_absolute_difference_in_changes_between_members_as_percent_of_their_mean_size": 13.3}, "PBEsol against r²SCAN+rVV10": {"on_each_member's_sign": {"agree": 7, "disagree": 0}, "on_each_pair's_order": {"agree": 21, "disagree": 0}, "mean_difference": -183.0, "mean_absolute_difference_as_percent_of_the_mean_size": 32.6, "mean_absolute_difference_in_changes_between_members_as_percent_of_their_mean_size": 23.1}, "LDA against r²SCAN+rVV10": {"on_each_member's_sign": {"agree": 7, "disagree": 0}, "on_each_pair's_order": {"agree": 21, "disagree": 0}, "mean_difference": -67.1, "mean_absolute_difference_as_percent_of_the_mean_size": 11.9, "mean_absolute_difference_in_changes_between_members_as_percent_of_their_mean_size": 6.5}, "one-shot HSE06 against r²SCAN+rVV10": {"on_each_member's_sign": {"agree": 7, "disagree": 0}, "on_each_pair's_order": {"agree": 21, "disagree": 0}, "mean_difference": -204.0, "mean_absolute_difference_as_percent_of_the_mean_size": 36.2, "mean_absolute_difference_in_changes_between_members_as_percent_of_their_mean_size": 22.9}, "HSE06 against r²SCAN+rVV10": {"on_each_member's_sign": {"agree": 7, "disagree": 0}, "on_each_pair's_order": {"agree": 21, "disagree": 0}, "mean_difference": -200.0, "mean_absolute_difference_as_percent_of_the_mean_size": 35.6, "mean_absolute_difference_in_changes_between_members_as_percent_of_their_mean_size": 22.1}}}, {"quantity": "the film's gap, in eV", "methods_and_checks": ["Single points, in VASP unless another code is named, on r²SCAN+rVV10 structures that the learned potential PET-MAD searched, at 0 K with static nuclei. One-shot HSE06 is HSE06's energy and levels on r²SCAN+rVV10's orbitals, without self-consistency. The crystals' ionisation energies in HSE06, one-shot or self-consistent, against 9 from photoemission on oxides and GaN: 7% off on average (our mark is 10%), and 3 are too large in size; the changes between them are 71% off (mark 50%), and 24 of 27 go the right way. This missed our marks. A search with twice the effort, from another seed, found a lower form, by over 0.02 J/m², in 0 of 40 bare films that keep their phase. The largest gain was 0.00 J/m², or 0% of their mean surface energy. The records give the forms so found, but a film with no such start may have missed as much. One-shot gaps are wider than self-consistent ones by 10% in TiO2, 32% in CeO2, and within 5% of them in our other compounds that had both."], "members": [{"member": "4 layers", "r²SCAN+rVV10": 3.28, "one-shot HSE06": 4.87, "HSE06": 4.47}, {"member": "6 layers", "r²SCAN+rVV10": 3.12, "one-shot HSE06": 4.69, "HSE06": 4.3}, {"member": "8 layers", "r²SCAN+rVV10": 2.92, "one-shot HSE06": 4.48, "HSE06": 4.09}, {"member": "10 layers", "r²SCAN+rVV10": 2.8, "one-shot HSE06": 4.34, "HSE06": 3.95}, {"member": "12 layers", "r²SCAN+rVV10": 2.72, "one-shot HSE06": 4.26, "HSE06": 3.87}, {"member": "13 layers", "r²SCAN+rVV10": 2.67, "one-shot HSE06": 4.19, "HSE06": 3.81}, {"member": "18 layers", "r²SCAN+rVV10": 2.6, "one-shot HSE06": 4.13, "HSE06": 3.74}], "agreement": {"margin": 0.05, "all methods": {"on_each_member's_sign": {"agree": 7, "disagree": 0}, "on_each_pair's_order": {"agree": 20, "disagree": 0, "too_close_to_tell": 1}}, "one-shot HSE06 against r²SCAN+rVV10": {"on_each_member's_sign": {"agree": 7, "disagree": 0}, "on_each_pair's_order": {"agree": 20, "disagree": 0, "too_close_to_tell": 1}, "mean_difference": 1.55, "mean_absolute_difference_as_percent_of_the_mean_size": 54.0, "mean_absolute_difference_in_changes_between_members_as_percent_of_their_mean_size": 9.9}, "HSE06 against r²SCAN+rVV10": {"on_each_member's_sign": {"agree": 7, "disagree": 0}, "on_each_pair's_order": {"agree": 20, "disagree": 0, "too_close_to_tell": 1}, "mean_difference": 1.16, "mean_absolute_difference_as_percent_of_the_mean_size": 40.4, "mean_absolute_difference_in_changes_between_members_as_percent_of_their_mean_size": 8.0}}}, {"quantity": "the crystal's ionisation energy through the film's faces, as their mean, in eV", "methods_and_checks": ["Single points, in VASP unless another code is named, on r²SCAN+rVV10 structures that the learned potential PET-MAD searched, at 0 K with static nuclei. One-shot HSE06 is HSE06's energy and levels on r²SCAN+rVV10's orbitals, without self-consistency. The crystals' ionisation energies in HSE06, one-shot or self-consistent, against 9 from photoemission on oxides and GaN: 7% off on average (our mark is 10%), and 3 are too large in size; the changes between them are 71% off (mark 50%), and 24 of 27 go the right way. This missed our marks. A search with twice the effort, from another seed, found a lower form, by over 0.02 J/m², in 0 of 40 bare films that keep their phase. The largest gain was 0.00 J/m², or 0% of their mean surface energy. The records give the forms so found, but a film with no such start may have missed as much. One-shot gaps are wider than self-consistent ones by 10% in TiO2, 32% in CeO2, and within 5% of them in our other compounds that had both."], "members": [{"member": "4 layers", "r²SCAN+rVV10": 7.11, "one-shot HSE06": 7.81, "HSE06": 7.81}, {"member": "6 layers", "r²SCAN+rVV10": 7.17, "one-shot HSE06": 7.87, "HSE06": 7.88}, {"member": "8 layers", "r²SCAN+rVV10": 7.2, "one-shot HSE06": 7.89, "HSE06": 7.91}, {"member": "10 layers", "r²SCAN+rVV10": 7.27, "one-shot HSE06": 7.97, "HSE06": 8.0}, {"member": "12 layers", "r²SCAN+rVV10": 7.28, "one-shot HSE06": 7.99, "HSE06": 8.02}, {"member": "13 layers", "r²SCAN+rVV10": 7.31, "one-shot HSE06": 8.02, "HSE06": 8.04}, {"member": "18 layers", "r²SCAN+rVV10": 7.3, "one-shot HSE06": 8.0, "HSE06": 8.03}], "agreement": {"margin": 0.05, "all methods": {"on_each_member's_sign": {"agree": 7, "disagree": 0}, "on_each_pair's_order": {"agree": 14, "disagree": 0, "too_close_to_tell": 7}}, "one-shot HSE06 against r²SCAN+rVV10": {"on_each_member's_sign": {"agree": 7, "disagree": 0}, "on_each_pair's_order": {"agree": 14, "disagree": 0, "too_close_to_tell": 7}, "mean_difference": 0.701, "mean_absolute_difference_as_percent_of_the_mean_size": 9.7, "mean_absolute_difference_in_changes_between_members_as_percent_of_their_mean_size": 8.5}, "HSE06 against r²SCAN+rVV10": {"on_each_member's_sign": {"agree": 7, "disagree": 0}, "on_each_pair's_order": {"agree": 14, "disagree": 0, "too_close_to_tell": 7}, "mean_difference": 0.721, "mean_absolute_difference_as_percent_of_the_mean_size": 10.0, "mean_absolute_difference_in_changes_between_members_as_percent_of_their_mean_size": 19.1}}}, {"quantity": "the mean surface stress, in N/m", "methods_and_checks": ["Single points, in VASP unless another code is named, on r²SCAN+rVV10 structures that the learned potential PET-MAD searched, at 0 K with static nuclei. One-shot HSE06 is HSE06's energy and levels on r²SCAN+rVV10's orbitals, without self-consistency. It hasn't been checked against measurements. A search with twice the effort, from another seed, found a lower form, by over 0.02 J/m², in 0 of 40 bare films that keep their phase. The largest gain was 0.00 J/m², or 0% of their mean surface energy. The records give the forms so found, but a film with no such start may have missed as much."], "members": [{"member": "4 layers", "r²SCAN+rVV10": -0.71}, {"member": "6 layers", "r²SCAN+rVV10": -0.41}, {"member": "8 layers", "r²SCAN+rVV10": -0.34}, {"member": "10 layers", "r²SCAN+rVV10": -0.27}, {"member": "12 layers", "r²SCAN+rVV10": -0.3}, {"member": "13 layers", "r²SCAN+rVV10": -0.18}, {"member": "18 layers", "r²SCAN+rVV10": -0.23}]}]}